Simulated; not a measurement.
{"formula": "MoMnB3", "space_group": "Cmcm", "property": "magnetocrystalline anisotropy and orbital moments", "method": {"name": "r²SCAN with spin–orbit coupling, in the projected form, by second variation, summed by tetrahedra", "program": "dft", "known_error": "On 20 ferromagnetic metals in our tests, given their measured structures and orders, it had the measured easy direction for 16 and the anisotropy constant within a factor of two for 10, but another order can reverse its sign. r²SCAN has no unique form for spins that can tilt. On 60 random magnets with small cells, in the DFT code but with smearing, older PAW data and coarser k-meshes, the spin–orbit part in its multicollinear form, which we trust less, differed from the projected form's by a median of 21%, and had the other sign for 6. In the projected form, second variation came within 10% of self-consistent runs for 56 of the 58 of those that had both."}, "notes": ["The anisotropy field is 2K/M, the magnetic hardness is √(K/μ₀M²), and the bound on the energy product is for a coercivity as large as that field.", "The anisotropy is for 0 K, and includes the dipolar energy. We haven't tested the orbital moments against measurements.", "An element's sites are numbered as they come in the structure.", "The remaining notes are on the crystal's structure and ground state.", "r²SCAN can give a metal moments that are too large, or that the real one lacks, and can choose the wrong order."], "structure": {"cell": {"a": 3.117, "b": 18.247, "c": 3.021}, "sites": [["Mo", "4c", 0, 0.0733, 0.25], ["Mn", "4c", 0, 0.7953, 0.25], ["B", "4c", 0, 0.3753, 0.25], ["B", "4c", 0, 0.4752, 0.25], ["B", "4c", 0, 0.6775, 0.25]], "relaxed_in": "r²SCAN", "starting_structure": "a calculated one from the Alexandria database"}, "values": {"anisotropy_constant_MJ_per_m3": 0.61, "anisotropy_energy_meV_per_magnetic_atom": 0.16, "easy_axis": "c", "hard_axis": "b", "direction_is_clear_of_the_k_point_error": true, "anisotropy_field_T": 2.8, "magnetic_hardness_parameter": 1.58, "bound_on_the_energy_product_kJ_per_m3": 61, "spin_magnetisation_T": 0.56, "orbital_moments_μB": {"spins along c": {"Mo": -0.004, "Mn": 0.012}, "spins along a": {"Mo": -0.001, "Mn": 0.018}}}, "ground_state": {"method": "r²SCAN", "program": "dft", "energy_above_hull_meV_per_atom": 63, "magnetic_order": "ferromagnetic"}, "notes_on_the_results": {"notes": ["Spin–orbit coupling is added to the collinear state by second variation. In r²SCAN the spin moments within atomic spheres are Mo −0.09, Mn 2.21, B3 −0.07 μB.", "The easiest direction is c. Spins along a cost 0.164 meV per magnetic atom more, and along b, the hardest, 0.189. The barrier between the first two is K = 0.61 MJ/m³, to within about 0.01 from the k-points and how they are summed.", "In meV per magnetic atom, the energy along a less that along c is made of +0.169 from spin–orbit coupling in second variation with smearing, −0.005 from removing the smearing and +0.000 from the dipolar fields between the atoms (without a sample's shape). Half the change in each element's spin–orbit energy is Mo +0.003, Mn +0.164, B +0.000. That splits what two elements cause together equally between them, and would add up to the first part if second order were exact.", "Orbital moments are means over a site's atoms, projected on orthogonalised (Löwdin) atomic orbitals, in second variation, and positive where parallel to the atom's spin.", "The dipolar part is summed over the spin density of the run without spin–orbit coupling. It leaves out each atom's field on itself, taking an atom to be all the points that lie nearest to it. With touching spheres as the atoms, it would be +0.002 meV per magnetic atom, in place of +0.000.", "In its projected form, r²SCAN sees the spin density only along the direction that is being tested, so a tilt of the spins away from that direction has no exchange field.", "The finest k-mesh has 3,840 points. The directions' energies are summed on it by tetrahedra, which have no smearing but converge more slowly with the k-mesh. The density, the spin and orbital moments and the elements' shares have a Gaussian smearing of 0.1 eV. The PAW data and the cutoff, of 528 eV, are the defaults of the DFT code."]}, "run_times": {"this_property": ["r²SCAN single point (10 atoms, 480 k-points, spin-polarised): 17 s on 4 vCPUs (Intel Xeon).", "NumPy and SciPy, dipolar sum over the spin density: 4 s on 4 vCPUs (Intel Xeon).", "r²SCAN single point with force-theorem magnetic anisotropy, continued from the converged state (10 atoms, 480 k-points, 3,840-point k-mesh for the non-self-consistent bands, spin-polarised): 3.5 min on 4 vCPUs (Intel Xeon).", "Together these used 15 vCPU-minutes."]}}